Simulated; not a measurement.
{"material": "amorphous Zr₈₄Ti₁₆ oxide", "family": "amorphous high-κ oxides", "design": {"base": "Zr", "second": "Ti", "second_percent": 16, "third": null, "third_percent": 0, "fourth": null, "fourth_percent": 0, "nitrogen": 0}, "nominal_atomic_percent": {"O": 66.67, "Ti": 5.33, "Zr": 28.0}, "method": "One cell of this glass, which learned potentials quenched from the melt and DFT then relaxed. One cell's values scatter about the glass's. Springs kept the hot anions from pairing. So fast a quench leaves more disorder than a real glass has, and the composition may really crystallise or unmix. VASP then calculated the cells in r²SCAN+rVV10 at one k-point, without spin. A cell counts as relaxed if no force is over 0.15 eV/Å. A learned potential proposes how the ions follow a strain or a field, and directions in which it slides are pinned. That can leave one cell's modulus a fifth too high. The moduli are Voigt's averages, an upper bound. Neighbours are counted within 1.32 times the cation's usual distance to its three nearest anions, and their means are over the cations. The mean bond length averages each kind of bond's median. The formation energy is from the elements' crystals and molecules, whose runs had their own cutoff and k-meshes, with no correction. The electrons' responses are plain r²SCAN's. The spectrum is of independent electrons on a finer mesh, with the empty bands raised by HSE06's shift. Tauc's line is fitted where α is 30,000 to 200,000 per cm, and no gap is given where it ends well below the cells' lowest transitions. The index is at 633 nm, from ε∞ in a finite field, with that spectrum's dispersion.", "check_against_measurements": {"summary": "Against measurements on dense films and bulk glasses of oxides and oxynitrides, this method's mean error, and its root-mean-square error in a change, were: density 1% low and 5% (45 cases); Young's modulus 18% low and 21% (29 cases); index 1% high and 3% (34 cases); dielectric constant κ 3% low and 37% (76 cases); Tauc gap 13% low and 23% (31 cases, and 1 with no value). Over amorphous materials of all sorts, they were 1% high and 2% for 50 bond lengths, and 1% high and 13% for 53 coordination numbers. No formation energy or thermal conductivity was compared.", "properties": {"density": {"bar": "met", "least_change_taken_as_resolved": "12%"}, "Young's modulus": {"bar": "missed, with an error in a change of 21% (23% among films), against a bar of 11% and 64% for predicting no change", "least_change_taken_as_resolved": "26%"}, "refractive index": {"bar": "missed, with an error in a change of 4.1% among films, against a bar of 3.5% and 19% for predicting no change", "least_change_taken_as_resolved": "7%"}, "dielectric constant κ": {"bar": "missed, with an error in a change of 37% (45% among films), against a bar of 15% and 90% for predicting no change", "least_change_taken_as_resolved": "57%"}, "Tauc gap": {"bar": "missed, with an error in a change of 23%, against a bar of 9% and 39% for predicting no change", "least_change_taken_as_resolved": "26%"}, "mean bond length": {"bar": "missed, with an error in a change of 2.7% among films, against a bar of 2% and 22% for predicting no change", "least_change_taken_as_resolved": "4%"}, "mean coordination number": {"bar": "missed, with an error in a change of 13% (15% among films), against a bar of 10% and 69% for predicting no change", "least_change_taken_as_resolved": "17%"}}}, "known_limit": "In the comparison with measurements, five of nine films with much La or Zr had a calculated κ of 1.6 to 1.8 times the measured one, though two of LaLuO₃ had a third too little. So a rise in κ that comes from adding either may not be real.", "atoms_in_the_cell": {"O": 66, "Ti": 5, "Zr": 28}, "density_g_per_cm3": 5.457, "youngs_modulus_gpa": 132.569, "mean_coordination": 6.606, "mean_bond_length_angstrom": 2.121, "formation_energy_ev_per_atom": -3.615, "static_dielectric_constant": 27.676, "refractive_index": 2.264, "tauc_gap_ev": 4.33, "bulk_modulus_gpa": 119.623, "shear_modulus_gpa": 50.395, "electronic_dielectric_constant": 4.928, "hse06_gap_between_levels_at_gamma_ev": 4.416, "failures": [], "structure_from_the_learned_potential": {"cubic_cell_side_angstrom": 10.532, "positions_angstrom": {"O": [[6.913, 3.051, 7.082], [9.559, 9.197, 3.052], [9.248, 9.809, 5.812], [1.008, 6.429, 7.776], [1.063, 3.471, 2.166], [6.724, 8.078, 6.947], [6.791, 4.036, 9.507], [4.841, 8.039, 10.218], [9.424, 3.011, 9.309], [4.219, 1.268, 6.635], [1.045, 7.368, 0.368], [2.072, 8.453, 8.703], [1.856, 3.959, 7.722], [9.521, 5.994, 9.485], [1.679, 9.107, 6.147], [0.1, 0.734, 4.352], [1.657, 9.69, 1.208], [1.735, 1.427, 6.487], [7.989, 1.38, 0.267], [6.885, 9.297, 9.251], [0.202, 1.159, 1.326], [3.456, 2.855, 0.957], [5.719, 1.222, 9.54], [8.672, 0.717, 8.196], [2.257, 6.423, 5.306], [4.32, 2.341, 4.189], [2.485, 1.332, 2.848], [4.695, 7.099, 5.302], [3.086, 0.017, 9.592], [1.112, 4.729, 10.101], [9.899, 3.779, 4.098], [9.848, 9.342, 10.467], [3.403, 7.459, 1.703], [5.72, 7.112, 3.025], [3.889, 5.349, 10.431], [1.297, 5.885, 2.937], [6.536, 0.049, 6.754], [7.891, 6.097, 4.068], [0.524, 0.116, 8.261], [10.196, 7.358, 4.979], [1.457, 2.086, 9.795], [6.838, 3.505, 4.097], [4.01, 9.304, 4.118], [7.186, 9.649, 2.144], [4.248, 10.293, 1.241], [9.091, 8.141, 7.722], [4.236, 3.439, 8.253], [7.386, 8.584, 4.607], [5.916, 1.572, 1.955], [4.096, 5.225, 3.117], [8.96, 4.293, 1.252], [9.486, 6.997, 1.682], [6.663, 6.381, 8.875], [4.817, 4.171, 5.881], [9.585, 5.351, 6.389], [7.009, 5.468, 6.235], [6.99, 7.083, 0.826], [2.008, 3.804, 4.79], [8.74, 1.725, 2.84], [9.923, 2.978, 6.814], [8.205, 1.654, 5.394], [4.346, 6.411, 7.919], [6.35, 4.687, 1.534], [4.206, 8.958, 7.267], [1.524, 8.501, 3.43], [6.093, 0.329, 4.345]], "Ti": [[0.434, 9.032, 4.698], [0.033, 2.043, 2.967], [7.803, 9.635, 7.709], [0.061, 8.697, 1.459], [5.614, 7.806, 8.562]], "Zr": [[2.761, 7.309, 7.023], [2.607, 10.456, 7.633], [0.254, 5.343, 1.267], [7.752, 7.72, 2.65], [3.072, 3.029, 6.392], [2.907, 8.625, 0.07], [2.359, 1.085, 0.754], [6.264, 10.53, 0.491], [5.85, 5.483, 4.384], [7.289, 2.164, 8.957], [7.838, 5.487, 10.512], [3.257, 7.341, 3.684], [5.699, 4.785, 7.79], [10.229, 1.021, 6.525], [5.523, 9.097, 5.543], [0.593, 5.389, 4.732], [0.072, 7.768, 8.996], [2.897, 3.809, 9.733], [2.981, 3.475, 2.974], [5.905, 1.928, 5.652], [8.456, 3.76, 5.521], [10.526, 4.464, 8.248], [7.313, 2.974, 2.027], [10.079, 1.157, 9.893], [4.378, 0.523, 3.116], [8.363, 7.106, 5.953], [5.041, 6.319, 1.185], [8.272, 0.032, 4.042]]}}, "structure_relaxed_by_dft": {"cubic_cell_side_angstrom": 10.542, "positions_angstrom": {"O": [[6.917, 3.041, 7.094], [9.559, 9.222, 3.04], [9.271, 9.798, 5.787], [1.007, 6.433, 7.797], [1.037, 3.457, 2.177], [6.723, 8.093, 6.96], [6.827, 4.038, 9.49], [4.859, 8.059, 10.229], [9.445, 2.987, 9.343], [4.226, 1.262, 6.638], [1.049, 7.359, 0.372], [2.066, 8.467, 8.704], [1.862, 3.977, 7.73], [9.535, 5.999, 9.52], [1.688, 9.11, 6.121], [0.109, 0.73, 4.349], [1.667, 9.702, 1.182], [1.728, 1.441, 6.511], [8.059, 1.213, 0.167], [6.88, 9.319, 9.245], [0.226, 1.145, 1.308], [3.441, 2.885, 0.971], [5.729, 1.275, 9.589], [8.696, 0.708, 8.145], [2.246, 6.436, 5.306], [4.329, 2.361, 4.187], [2.498, 1.334, 2.841], [4.683, 7.119, 5.309], [3.1, 0.0, 9.596], [1.111, 4.713, 10.128], [9.873, 3.801, 4.12], [9.878, 9.316, 10.486], [3.4, 7.464, 1.696], [5.719, 7.12, 3.027], [3.933, 5.362, 10.403], [1.309, 5.86, 2.935], [6.539, 0.049, 6.75], [7.866, 6.106, 4.094], [0.519, 0.084, 8.237], [10.191, 7.368, 4.964], [1.489, 2.068, 9.779], [6.822, 3.53, 4.141], [4.013, 9.322, 4.097], [7.176, 9.662, 2.17], [4.271, 10.313, 1.232], [9.096, 8.15, 7.739], [4.24, 3.43, 8.26], [7.376, 8.593, 4.62], [5.98, 1.587, 1.955], [4.095, 5.238, 3.135], [8.943, 4.304, 1.281], [9.509, 7.006, 1.725], [6.65, 6.395, 8.904], [4.814, 4.196, 5.902], [9.601, 5.37, 6.401], [7.022, 5.481, 6.28], [7.012, 7.095, 0.831], [2.004, 3.81, 4.803], [8.754, 1.708, 2.798], [9.923, 2.987, 6.844], [8.219, 1.661, 5.38], [4.353, 6.426, 7.909], [6.331, 4.689, 1.496], [4.209, 8.969, 7.276], [1.484, 8.5, 3.389], [6.1, 0.335, 4.345]], "Ti": [[0.428, 9.047, 4.706], [0.042, 2.02, 2.936], [7.812, 9.647, 7.715], [0.081, 8.69, 1.492], [5.604, 7.816, 8.562]], "Zr": [[2.748, 7.304, 7.033], [2.614, 10.467, 7.642], [0.235, 5.344, 1.272], [7.749, 7.728, 2.663], [3.074, 3.029, 6.403], [2.916, 8.627, 0.067], [2.388, 1.085, 0.742], [6.309, 10.535, 0.47], [5.82, 5.521, 4.437], [7.331, 2.164, 8.978], [7.83, 5.49, 10.514], [3.238, 7.365, 3.676], [5.694, 4.782, 7.817], [10.229, 1.027, 6.504], [5.513, 9.118, 5.548], [0.581, 5.391, 4.744], [0.071, 7.785, 9.024], [2.903, 3.819, 9.743], [2.98, 3.487, 2.994], [5.911, 1.926, 5.667], [8.457, 3.782, 5.572], [0.0, 4.465, 8.27], [7.304, 3.051, 2.156], [10.103, 1.108, 9.882], [4.405, 0.536, 3.098], [8.368, 7.126, 5.97], [5.048, 6.344, 1.181], [8.26, 0.035, 4.027]]}}, "run_times": ["melt and quench on the learned potential PET-MAD-S 1.6 (with VASP's single points, to correct its pressure), 6 runs (99 to 102 atoms): 6,944 to 9,724 s each on 4 vCPUs (AMD EPYC).", "r²SCAN+rVV10 relaxation in VASP, 6 runs (99 to 102 atoms): 445 to 1,026 s each on 16 vCPUs (AMD EPYC, Intel Xeon).", "r²SCAN response to a field in VASP, 4 runs (99 to 102 atoms): 1,269 to 2,412 s each on 16 vCPUs (AMD EPYC, Intel Xeon).", "r²SCAN+rVV10 force constants in VASP, 4 runs (99 to 102 atoms): 513 to 1,324 s each on 16 vCPUs (AMD EPYC, Intel Xeon).", "r²SCAN+rVV10 elastic constants in VASP, 6 runs (99 to 102 atoms): 853 to 1,473 s each on 16 vCPUs (AMD EPYC, Intel Xeon).", "HSE06 levels in VASP, 4 runs (99 to 102 atoms): 296 to 353 s each on 16 vCPUs (AMD EPYC).", "r²SCAN optical spectrum in VASP, 4 runs (99 to 102 atoms): 637 to 1,588 s each on 16 vCPUs (AMD EPYC, Intel Xeon)."]}